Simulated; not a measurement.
{"formula": "Ti7Co6", "space_group": "R-3m", "property": "magnetic ground state among collinear orders", "method": {"name": "r²SCAN", "program": "dft", "known_error": "On metals of V to Ni other than oxides and halides in our tests, it told rightly whether a magnet has a net moment or is an antiferromagnet in 82 of 96, made strong magnets' net moments 14% too large on average, and gave moments to 13 of 22 that have no magnetic order. Its competing phases and elements may have used any of our builds. Put on one zero, their energies agreed within 0.13 meV per atom in nine of ten, but about one magnetic run in fifty ended in another state."}, "notes": ["The moments are spins alone, and a site's is that within a sphere whose radius is about 0.4 of its atom's shortest bond.", "A label such as Ti2 counts that element's sites, in the structure's order.", "r²SCAN puts the magnetic metals Cr, Fe and Co too low in energy beside many of their compounds, so one that has been made can seem unstable, most of all where that element is among its competing phases.", "Plain r²SCAN's moments in the antiferromagnetic metals that we tested were about right where the measured ones are large, but 1 to 2 μB too high where those are about 2 μB or less. Plain r²SCAN also gives moments, small or large, to many metals that have no magnetic order."], "caution": "Some of these results are doubtful; see the notes after them.", "structure": {"cell": {"a": 4.916, "c": 24.657}, "sites": [["Ti", "3a", 0, 0, 0], ["Ti", "6c", 0, 0, 0.167], ["Ti", "6c", 0, 0, 0.3423], ["Ti", "6c", 0, 0, 0.4472], ["Co", "18h", 0.1642, 0.8358, 0.7448]], "relaxed_in": "r²SCAN", "starting_structure": "a calculated one from the Open Quantum Materials Database"}, "values": {"magnetic_order": "antiferromagnetic", "kind_of_order_is_decided_in_this_method": false, "net_moment_μB_per_formula_unit": 0.0, "site_moments_μB": {"Ti2": [0.37, -0.37], "Co": [0.42, -0.42]}, "list_of_orders": [{"order": "the ground state's order (spins opposed in all of the Co–Ti2 pairs at 2.58 Å)", "energy_meV_per_magnetic_atom": -3.1}, {"order": "spins opposed in all of the Co–Ti3 pairs at 2.57 Å and all of the Co–Ti2 pairs at 2.58 Å", "energy_meV_per_magnetic_atom": 0}, {"order": "spins opposed in all of the Co–Ti3 pairs at 2.57 Å (0.1 μB on Ti and 0.2 μB on Co)", "energy_meV_per_magnetic_atom": 1.5}]}, "ground_state": {"method": "r²SCAN", "program": "dft", "energy_above_hull_meV_per_atom": 157}, "notes_on_the_results": {"notes": ["By their coarse meshes of k-points, the list's energies can be several meV off.", "The magnetic order is undecided, since the lowest states are too close to rank with confidence. One of them has a net moment of 0.9 μB per formula unit, and the values are for another. Spins are parallel out to 2.49 Å, and opposed in all of the Co–Ti2 pairs at 2.59 Å and in all at 2.62 Å. The spins form alternating (001) layers, 2.2 to 3.9 Å apart. DFT often gives a metal weak moments that the real one lacks, so this one's may not be real.", "This is the lowest state found from 73 collinear starts. The list's distances and energies, per magnetic atom, are from rougher runs with fewer k-points, on the structure relaxed from parallel spins. With the two compared states relaxed and with the full k-points, this state lies 3.4 meV per magnetic atom below parallel spins. The list leaves out the state without moments, which lies at +1.8. The atoms that count as magnetic here are 2/7 of the Ti and all of the Co."]}}